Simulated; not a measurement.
{"formula": "K2Sn2S5", "space_group": "C2/c", "property": "relaxed structure and ground state", "method": {"name": "optB86b-vdW", "program": "VASP 6.6.1", "in_general": "The crystal is relaxed with density functional theory in VASP, a plane-wave PAW code, using optB86b-vdW, a nonlocal van der Waals functional, with spin. DFT starts from a learned potential's guess (PET-MAD or PET-OMat) where that lies near the starting structure, and from the starting structure too where the guess goes far. A few collinear magnetic orders are tried wherever a moment survives, and the relaxation keeps the starting symmetry unless such an order lowers it. All this is at 0 K, for perfectly ordered crystals, without zero-point energy, spin–orbit coupling or a Hubbard U. VASP gives the energies, forces and stresses, and our own optimiser moves the atoms and the cell, with the stress corrected for the finite cutoff."}, "values": {"volume_Å3_per_atom": 26.29, "density_g_per_cm3": 3.34, "formation_energy_eV_per_atom": -0.839, "band_gap_eV": 1.42, "least_direct_gap_eV": 1.66, "magnetic_order": "none"}, "structure": {"cell": {"a": 11.079, "b": 7.714, "c": 11.642, "beta": 108}, "sites": [["K", "8f", 0.2236, 0.1644, 0.3177], ["Sn", "8f", 0.0932, 0.3413, 0.9413], ["S", "4e", 0, 0.8281, 0.25], ["S", "8f", 0.0208, 0.3673, 0.1208], ["S", "8f", 0.1964, 0.0455, 0.0402]], "relaxed_in": "optB86b-vdW", "starting_structure": "a calculated one from the Materials Project", "before_relaxation": {"space_group": "C2/c", "cell": {"a": 11.124, "b": 7.84, "c": 11.684, "beta": 108.38}, "sites": [["K", "8f", 0.2193, 0.165, 0.3168], ["Sn", "8f", 0.0939, 0.3439, 0.9422], ["S", "4e", 0, 0.8164, 0.25], ["S", "8f", 0.0191, 0.3687, 0.1175], ["S", "8f", 0.1964, 0.0512, 0.0379]]}}, "notes_on_the_results": {"notes": ["Relaxed K₂Sn₂S₅: space group C2/c, 18 atoms in the primitive cell, 26.29 Å³ per atom, 3.34 g/cm³", "Neighbours: K has 8 S at 3.09 to 3.62 Å [1 more S at 4.02 Å]. Sn has 5 S at 2.44 to 2.65 Å [SnS₅ trigonal bipyramid]. S1 has 2 Sn at 2.51 Å (117° apart) and 4 K (2 at 3.51 and 2 at 3.62 Å). S2 has 2 Sn at 2.47 and 2.57 Å (95° apart) and 3 K (1 at 3.09, 1 at 3.39 and 1 at 3.54 Å). S3 has 2 Sn at 2.44 and 2.65 Å (90° apart) and 3 K (1 at 3.15, 1 at 3.28 and 1 at 3.35 Å). The shortest Sn–Sn distance is 3.60 Å and K–Sn 3.83 Å.", "Formation energy: −0.839 eV per atom, from bcc K (space group Im-3m), white Sn (space group I4_1/amd; optB86b-vdW puts this form 23 meV per atom lower than grey Sn) and orthorhombic S₈ (space group Fddd).", "Magnetism: no moments survive from a start with parallel spins.", "Band gap (optB86b-vdW): 1.42 eV, indirect, from the zone-boundary point k = (1, 0, 0) to Γ. The least direct gap is 1.66 eV, at Γ. Here k is in the reciprocal axes of the conventional cell."]}, "run_times": {"this_calculation": ["VASP, optB86b-vdW single point, 2 runs (18 atoms): 75 s (15 k-points, spin-polarised, light settings) and 2.3 min (48 k-points) on 32 vCPUs (AMD EPYC).", "The learned potential PET-OMat, finite-difference Hessian to precondition DFT's relaxation (18 atoms): 6 s on 4 vCPUs (AMD EPYC).", "VASP, optB86b-vdW relaxation (18 atoms, 15 k-points, 4 steps): 3.5 min on 32 vCPUs (Intel Xeon).", "VASP, optB86b-vdW single point with band energies (18 atoms, 24 k-points, bands at 72 k-points): 8.5 min on 32 vCPUs (Intel Xeon).", "Together these used 8.3 vCPU-hours."]}}